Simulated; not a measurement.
{"formula": "YSc2N3", "space_group": "P-3m1", "property": "large polarons", "method": {"name": "r²SCAN, by Fröhlich's model and Feynman's solution of it, from the band masses, the Born charges and the vibrations at Γ", "program": "dft", "known_error": "In our tests on six simple semiconductors and halides, the electrons' coupling lay within 20% of the value that follows from measurements in five (listed by Devreese, arXiv:cond-mat/0004497) and was half of it in CuCl (whose measured phonon we took from memory), and holes, edges of d or f bands and compounds of Pb, Bi or Po weren't tested."}, "notes": ["Masses are in electron masses, at the polar phonons' energy from each band edge, and α is the Fröhlich coupling. The model leaves out short-range forces, which can trap a carrier whatever its α."], "caution": "Some of these results are doubtful; see the notes after them.", "structure": {"cell": {"a": 3.278, "c": 8.029}, "sites": [["Y", "1a", 0, 0, 0], ["Sc", "2d", "1/3", "2/3", 0.3404], ["N", "1b", 0, 0, 0.5], ["N", "2d", "1/3", "2/3", 0.8198]], "relaxed_in": "r²SCAN", "starting_structure": "a calculated one from the Open Quantum Materials Database"}, "values": {"electron_frohlich_coupling": 0.574, "electron_polaron_binding_meV": 44, "electron_polaron_mass_m_e": 0.26, "hole_frohlich_coupling": 0.764, "hole_polaron_binding_meV": 58, "hole_polaron_mass_m_e": 0.54, "mean_longitudinal_polar_phonon_meV": 76}, "ground_state": {"method": "r²SCAN", "program": "dft", "energy_above_hull_meV_per_atom": 54, "magnetic_order": "none"}, "notes_on_the_results": {"notes": ["ε∞ is 10.20 and ε₀ is 59.2, and 1/ε∞ − 1/ε₀, as a mean over directions, is 0.0811. The longitudinal polar modes that screen most lie at about 76 meV.", "Electrons, at M: the conductivity mass is 0.23, and α uses ⟨√m⟩² = 0.28. Summed over the polar modes, α is 0.57, and with a mean phonon of 76 meV the length √(ħ/2mω) is 13.5 Å. The polaron is bound by 43.7 meV, and its mass is 0.26. With the band's anisotropy, the coupling is taken to add to the polaron's mass as α = 0.69 would in a round band. By direction and band, the masses run from about 0.16 to 1.4 or more, so one mass stands for them only roughly.", "Holes, at Γ: the conductivity mass is 0.47, and α uses ⟨√m⟩² = 0.49. Summed over the polar modes, α is 0.76, and with a mean phonon of 76 meV the length √(ħ/2mω) is 10.1 Å. The polaron is bound by 58.3 meV, and its mass is 0.54.", "With so narrow a calculated gap, ε∞ and a light band's mass can be far off, and the polarons' values with them.", "The remaining notes are on the crystal's structure and ground state.", "In r²SCAN, a gap as narrow as this crystal's is often half the real one, or less."]}, "run_times": {"this_property": ["r²SCAN DFPT Γ-point phonons, permittivity and Born charges with their ground state (6 atoms, 400 k-points, 1,176-point k-mesh for the density and further k-points of its own for the field's response): 26 s on 16 vCPUs (AMD EPYC).", "r²SCAN single point with band energies, 2 runs (6 atoms, 400 k-points): 8 s (bands at 56 k-points) and 10 s (bands at 98 k-points) on 4 vCPUs (AMD EPYC).", "Together these used 8.1 vCPU-minutes."]}}